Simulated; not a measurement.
{"formula": "Er2CuGe4O12", "space_group": "P-1", "property": "dielectric response", "method": {"name": "r²SCAN finite displacements for the vibrations and the Born charges, by forces and Berry phases, and HSE06 perturbation theory for the electronic permittivity, at 0 K, in its magnetic order", "program": "our DFT code", "known_error": "In our tests of this method on magnetic insulators in which HSE06 gave a value, most of them with a U, the electronic permittivity was typically 5% from the measured one (12 crystals, whose mean errors reached 10%), and the static one typically 7% (15, many measured at room temperature, whose mean errors reached 21%), but no tested crystal had 4f in the core."}, "notes": ["Perturbation theory here doesn't take r²SCAN with spin, so the electronic permittivity is HSE06's, on the same structure.", "The indices and the reflectance, at normal incidence, hold well below the gap and above the vibrations, and the polarisability is by Clausius and Mossotti's relation. A single permittivity is a mean over directions, and the single index and the reflectance follow from the mean electronic permittivity. The principal indices are listed lowest first, and the birefringence is their spread.", "Tensors have x along a and y in the plane of a and b, and a Born tensor is that of the atom at its site's listed position, with a row for each direction of the field. An element's sites are numbered in the structure's order.", "The listed frequencies are harmonic, at Γ and transverse, with each degenerate set given once. Stability away from Γ wasn't calculated.", "The remaining notes are on the crystal's structure and ground state.", "Er is calculated as trivalent, with its 4f electrons held in the core, so their moment and levels are left out. Its PAW file is pslibrary's, regenerated with an added f projector that was set by agreement with VASP.", "r²SCAN can choose the wrong magnetic order, or give one to a crystal that really has none."], "caution": "The crystal's structure or ground state is in some doubt; see the notes after the results.", "values": {"static_permittivity": 8.2, "electronic_permittivity": 3.23, "ionic_permittivity": 4.97, "refractive_index": 1.8, "principal_refractive_indices": [1.757, 1.807, 1.825], "birefringence": 0.069, "reflectance_below_the_gap": 0.081, "electronic_polarisability_Å3_per_formula_unit": 25.1, "static_permittivity_tensor": [[8.32, 0.91, 0.44], [0.91, 8.83, 0.2], [0.44, 0.2, 7.45]], "electronic_permittivity_tensor": [[3.15, -0.09, 0.01], [-0.09, 3.22, -0.03], [0.01, -0.03, 3.31]], "born_charges_e": [{"site": "Er", "mean": 3.83, "tensor": [[3.6, 0.03, 0.05], [0.07, 3.98, 0.02], [0.2, 0.05, 3.9]]}, {"site": "Cu", "mean": 1.92, "tensor": [[2.08, -0.45, -0.06], [-0.57, 1.5, -0.09], [-0.11, -0.15, 2.18]]}, {"site": "Ge1", "mean": 3.42, "tensor": [[3.08, -0.07, 0.27], [-0.2, 3.72, -0.47], [-0.02, -0.16, 3.46]]}, {"site": "Ge2", "mean": 3.48, "tensor": [[3.35, -0.11, -0.27], [0.14, 3.5, 0.32], [-0.03, 0.1, 3.59]]}, {"site": "O1", "mean": -2.03, "tensor": [[-1.98, -0.34, -0.69], [-0.37, -2.19, 0.17], [-0.59, 0.28, -1.93]]}, {"site": "O2", "mean": -2.11, "tensor": [[-2.19, -0.05, 0.83], [-0.13, -2.06, -0.15], [0.75, -0.3, -2.07]]}, {"site": "O3", "mean": -1.87, "tensor": [[-1.94, 0.58, 0.1], [0.71, -1.84, -0.06], [0.09, -0.12, -1.85]]}, {"site": "O4", "mean": -1.89, "tensor": [[-2.03, 0.75, 0.01], [0.78, -1.73, 0.03], [-0.02, 0.08, -1.91]]}, {"site": "O5", "mean": -1.79, "tensor": [[-1.37, -0.04, -0.03], [-0.06, -1.27, 0.07], [-0.03, 0.08, -2.74]]}, {"site": "O6", "mean": -1.99, "tensor": [[-1.56, -0.53, -0.24], [-0.66, -2.87, 0.11], [-0.29, 0.06, -1.56]]}], "infrared_active_frequencies_cm-1": [90, 128, 140, 149, 185, 198, 215, 227, 230, 247, 261, 274, 286, 314, 330, 393, 420, 453, 491, 545, 564, 737, 761, 773, 806, 858, 884], "permittivity_that_each_adds": [0.01, 0.14, 0.08, 0.21, 0.57, 0.19, 0.15, 0.41, 0.4, 0.17, 0.33, 0.07, 0.13, 0.1, 0.06, 0.15, 0.44, 0.48, 0.08, 0.1, 0.02, 0.2, 0.24, 0.19, 0.0, 0.04, 0.03], "other_optical_frequencies_cm-1": [79, 107, 116, 125, 131, 151, 168, 196, 220, 238, 267, 273, 302, 311, 362, 401, 407, 434, 492, 545, 561, 746, 779, 795, 833, 851, 891], "highest_polar_longitudinal_frequency_cm-1": 910}, "structure": {"cell": {"a": 4.923, "b": 7.14, "c": 7.844, "alpha": 66.59, "beta": 87.34, "gamma": 77.51}, "sites": [["Er", "2i", 0.0467, 0.7687, 0.4529], ["Cu", "1a", 0, 0, 0], ["Ge", "2i", 0.4197, 0.3821, 0.7932], ["Ge", "2i", 0.4612, 0.1644, 0.2247], ["O", "2i", 0.2169, 0.4235, 0.6024], ["O", "2i", 0.2257, 0.065, 0.3903], ["O", "2i", 0.2481, 0.0109, 0.7963], ["O", "2i", 0.2524, 0.7734, 0.1941], ["O", "2i", 0.2673, 0.3032, 0.0103], ["O", "2i", 0.409, 0.6574, 0.712]], "relaxed_in": "r²SCAN", "starting_structure": "a measured one from the Crystallography Open Database"}, "ground_state": {"method": "r²SCAN", "program": "our DFT code", "energy_above_hull_meV_per_atom": 29, "magnetic_order_without_4f_moments": "ferromagnetic", "kind_of_order_is_decided_in_this_method": false}, "notes_on_the_results": {"notes": ["Of the 4.97 that the ions add to the mean permittivity, 0.57 comes from the vibration at 185 cm⁻¹ (kinetic energy 55% O, 16% Er, 15% Ge and 14% Cu), 0.48 from that at 453 cm⁻¹ (78% O and 15% Ge) and 0.44 from that at 420 cm⁻¹ (81% O and 15% Ge). The lowest vibration that adds 0.1 or more is at 128 cm⁻¹ (45% Er, 28% Ge and 24% O), and adds 0.14. The polar vibrations' mean frequency, weighted by what each adds and taken over inverse squares, is 247 cm⁻¹.", "The lowest optical vibration's kinetic energy is 46% Er, 33% Ge and 21% O, and the highest one's 97% O.", "The structure's symmetry forbids piezoelectricity.", "For comparison, the crystal was relaxed again and calculated wholly in PBEsol, with a U of 7 eV on Cu. Its volume there is 0.4% smaller. Its gap on the k-mesh is then 2.22 eV. That gives a mean electronic permittivity of 3.75 and a static one of 9.21, with the lowest vibration at 80 cm⁻¹. That relaxation, and any run in PBEsol with phonons or Berry phases, count in this record's times, but not in its values.", "The remaining notes are on the crystal's structure and ground state.", "The magnetic order is undecided, since the lowest states are too close to rank with confidence.", "The gap depends on the order: in r²SCAN and on the same k-points, another state, with opposed spins and no net moment, has a gap that is 0.08 eV wider.", "Without a U, the gap in r²SCAN of a compound with moments on an open d shell can be several times too narrow."]}, "run_times": {"this_property": ["Our DFT code, r²SCAN finite-difference Γ-point phonons with their ground state (19 atoms, 72 k-points, spin-polarised): 25 min on 16 vCPUs (AMD EPYC).", "Our DFT code, r²SCAN single point with Berry-phase polarisation, 58 runs (19 atoms, 96 k-points, spin-polarised): 16 to 34 s each on 16 vCPUs (AMD EPYC), summing to 27 min.", "Our DFT code, HSE06 single point (19 atoms, 24 k-points, spin-polarised): 4.1 min on 16 vCPUs (AMD EPYC).", "Our DFT code, HSE06 DFPT permittivity and Born charges with their ground state (19 atoms, 24 k-points, spin-polarised): 16 min on 32 vCPUs (AMD EPYC).", "Our DFT code, PBEsol+U single point, 4 runs (19 atoms, spin-polarised): from 16 s (24 k-points, light settings) to 60 s (45 k-points) on 4 vCPUs (AMD EPYC), summing to 2.2 min.", "Our DFT code, PBEsol+U single point (19 atoms, 160 k-points, spin-polarised): 42 s on 16 vCPUs (AMD EPYC).", "Our DFT code, PBEsol+U search for the lowest filling of the orbitals, 2 runs (19 atoms, 12 k-points, spin-polarised, light settings): 10 to 14 s each on 4 vCPUs (AMD EPYC).", "Our DFT code, PBEsol+U relaxation (19 atoms, 45 k-points, spin-polarised, 8 steps): 80 s on 16 vCPUs (AMD EPYC).", "Our DFT code, PBEsol+U single point with band energies, 3 runs (19 atoms, 160 k-points, spin-polarised): from 35 s (bands at 15 k-points) to 57 s (bands at 160 k-points) on 16 vCPUs (AMD EPYC), summing to 2.3 min.", "Our DFT code, PBEsol+U DFPT Γ-point phonons, permittivity and Born charges with their ground state (19 atoms, 72 k-points, 288-point k-mesh for the field's response in a reduced basis, spin-polarised): 15 min on 32 vCPUs (AMD EPYC).", "Together these used 33 vCPU-hours."]}}